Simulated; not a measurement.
{"title": "H₂O breaking the Si–N back bond of (*N)₂Si(OH)₂, with a second H₂O as the proton's relay, on amorphous Si₃N₄ with 4.3 NH₂ and 4.3 NH per nm² (after 1 H₂O), at site 3", "sort": "cleavage of a back bond", "process": "chemical etching, by neutral molecules or atoms in a vacuum, with no ions, light or solvent", "equation": "(*N)₂Si(OH)₂ + H₂O(g) + H₂O(g) → (*N)Si(OH)₃ + *NH + H₂O(g)", "notation": "A star marks an atom that is bound to the rest of the solid, a dot a dangling bond, and (g) one molecule or atom in the gas.", "surface": "amorphous Si₃N₄ with 4.3 NH₂ and 4.3 NH per nm². On the reacting Si atom, OH took the place of NH₂. The surface had already been through (*N)₃Si(OH) + H₂O(g) → (*N)₂Si(OH)₂ + *NH. Each earlier step gave the lowest such product that a search found, whatever its barrier. The values are those of this slab's site 3 alone, and a glass's other sites can differ widely, even with the same formula.", "molecules": ["H₂O, water"], "series": [{"series": "A molecule breaks one of a surface atom's bonds (the etchant: H₂O; the surface: amorphous Si₃N₄ with 4.3 NH₂ and 4.3 NH per nm²; the site: 3; the bond: to *N (a back bond); the atom's end groups: (OH)₂; the atom's bonds to the solid: 2; the earlier steps: 1 × H₂O)", "what_changes": "the proton's relay", "here": "H₂O"}, {"series": "A molecule breaks one of a surface atom's bonds (the etchant: H₂O; the proton's relay: H₂O; the atom's end groups: (OH)₂; the atom's bonds to the solid: 2; the earlier steps: 1 × H₂O; the kind of bond: one to the solid)", "what_changes": "the surface and its site, and where an atom has unlike bonds the one that breaks", "here": "amorphous Si₃N₄ with 4.3 NH₂ and 4.3 NH per nm²; site 3; (*N)₂Si(OH)₂; bond to *N (a back bond)"}, {"series": "A molecule breaks one of a surface atom's bonds (the etchant: H₂O; the proton's relay: H₂O; the surface: amorphous Si₃N₄ with 4.3 NH₂ and 4.3 NH per nm²; the site: 3; the atom's end groups at first: (OH); the kind of bond: one to the solid; the earlier steps' gas: H₂O)", "what_changes": "the number of earlier steps on that atom", "here": "1, (*N)₂Si(OH)₂, bond to *N (a back bond)"}], "method": {"slab": "The slab was cut from a glass that learned NEP potentials quenched from the melt, and that r²SCAN+rVV10 relaxed to zero stress. Its lower part is held, and the cut bonds there are capped with H. The learned PET-MAD-S 1.6 annealed both the glass and the slab's top, and r²SCAN+rVV10 then chose among several forms. For this record DFT relaxed all but the 39 held atoms of the slab's 107 (Si₃₁N₄₅H₂₉O₂), in a periodic cell of 10.73 by 10.87 Å at 87° (1.16 nm²) that is 25 Å high. The cell's sides and the held atoms' places were set beforehand, with our DFT code, another plane-wave PAW code.", "dft": "Plane-wave PAW DFT in VASP 6.6.1, with a cutoff of 500 eV, the Γ point alone, Gaussian smearing of 0.01 eV and a dipole correction. Each gas is one molecule in a box, at the same cutoff. The PAW datasets are VASP's H_GW, N_GW_new, O_GW_new and Si, whose projectors are applied in real space on slabs. Structures were converged on r²SCAN+rVV10's own forces, to 0.03 eV/Å unless a doubt says otherwise, by our optimiser, in which a learned potential only chooses the next point. Each energy is then a single point from a fresh start, with its total moment held at a whole number. Where a closed shell on a slab had orbitals that polarise easily, or a narrow gap, a start with opposed moments was tried too, and a triplet if that won, if the gap was narrow or, in r²SCAN+rVV10, if one atom had filled and empty levels close together. A molecule with a small gap was tried at other total moments. Other methods began from r²SCAN+rVV10's moments, and on a slab kept an open shell's total. The lowest state is given, and that search can miss a lower one. The values in HSE06-D3(BJ), rev-vdW-DF2 and RPBE are such single points on r²SCAN+rVV10's structures, and not those methods' own minima or saddles. RPBE has no dispersion term, so can put a state that dispersion binds, as it does a large adsorbed molecule, far too high. Short launches in RPBE start each run, seed its spins, and print the charges of r²SCAN+rVV10's orbitals, which they then hold still. Their energies and forces, of which VASP can warn, aren't used. HSE06's exact exchange is on VASP's coarser grid (PRECFOCK = Fast), which by an estimate puts about 1% of such cases off by 0.02 to 0.05 eV, or over 10% of a small value.", "search": "Paths were searched with the potential PET-MAD (PET-MAD-S 1.6, learned from r²SCAN without spin), with D3(BJ) added. From 2 choices of reacting atoms it relaxed 179 poses with the bonds half made, tried to climb from 26 of them to saddles, and drove the bonds from 16 other starts, and found 8 paths, repeats included. 3 of the lowest paths were then tried in DFT. The record gives one that runs downhill from the gas if there is one, and otherwise the lowest, preferring those without side reactions. Each saddle has a negative curvature in DFT, and was followed down on both sides. A lower path, or another reaction altogether, may exist. Any barrier between the gas and the path's start wasn't searched for in DFT. Beside those counts, a second search from 34 new starts, with another learned potential, offered DFT no further path. The lowest product was also sought by a second search, from new starts. Adsorbed forms were then sought again, by 236 relaxations on PET-MAD, this time also keeping those in which a proton passes to a base. DFT relaxed none of the new forms.", "zero_point_terms": "They are harmonic, from the vibrations of 15 atoms at and around the reacting bonds, with all the others held. DFT's are from central differences of 0.03 Å, which soften the turning of an X–H, so that a free H₂'s or HF's reads up to about 200i cm⁻¹. "}, "known_errors": ["Where 17 saddles from the same search were set against experiments, mostly for small molecules on silicon and metals, r²SCAN+rVV10's energy from the gas was off by 0.38 eV on average (70% of their mean size), and too low in 16. Against seven measured activation energies of eliminations from silanes, halodisilanes and germanes in the gas, r²SCAN+rVV10 with zero-point terms was off by 0.18 eV on average (8%), and missed our mark on the changes between like reactions (0.28 eV off, or about 100% of their mean size). On those molecules ωB97M-V (7%) and CCSD(T) (5%) met our marks. The highest step of one atom's removal didn't predict the measured activation energies of eight whole etches of Si and SiO₂, and missed our mark. Three of those, all by halogens or their atoms, had a stage for which no path to a stable product was found, and the other five were off by 0.8 eV on average (about 80%). These checks, and any counts of repeated searches, are from calculations in our DFT code, another code. The quickest 26 of 28 steps that were searched afresh in both codes had the same sort of outcome, though in one a search found only a part of the path. Their r²SCAN+rVV10 barriers and other energies differed by a mean 0.018 eV (under 2%), and by at most 0.05 eV but for two reaction energies (0.13 and 0.28 eV), whose searches probably found different products. The other 2 weren't compared.", "In a random 44 steps with a whole barrier, a harder search from another seed moved that by a mean 0.04 eV (3%), and lowered no highest saddle by over 0.05 eV, but in two it found only a barrier 0.3 or 0.5 eV (5 or 48%) higher. Of eight with a partial or stray path, it lowered one by 1.05 eV (75% of those barriers' mean). Of 11 with no barrier, it gave a saddle in one. ", "Energies are electronic ones, extrapolated to no smearing, with no zero-point, thermal or entropy terms and no spin–orbit coupling. They hold for this slab and coverage, and the slab's size wasn't varied for this case.", "A lower adsorbed form may still lie nearby. ", "A surface that earlier steps prepared may not be in its lowest form. "], "doubts": ["This is one patch of 1.2 nm² of one glass, whose sites differ from each other and from other patches'. Its top has tetrahedra that share an edge, which may be unusually reactive."], "reacting_bonds": {"mechanism_searched": "The reacting Si atom gains OH, and the N atom from which it parts gains H. The proton goes by way of a second H₂O, which takes it and gives up one of its own.", "site_and_mechanism": "by a relay", "bonds_to_form": ["Si63–O108", "O111–H109", "N66–H112"], "bonds_to_break": ["O108–H109", "O111–H112", "Si63–N66"]}, "outcome": "Two saddles were found on the path.", "values": [{"quantity": "barrier", "definition": "The energy of saddle 1 less that of the adsorbed complex. It's the path's largest rise from a minimum to a later saddle. The path itself starts 0.30 eV above the latter, and no barrier between those two was calculated.", "eV": {"r²SCAN+rVV10": 1.88, "HSE06-D3(BJ)": 2.06, "rev-vdW-DF2": 1.78, "RPBE": 2.14}, "agreement": "The slab's 3 methods with dispersion span 0.28 eV, or 15% of r²SCAN+rVV10's value.", "zero_point_term_to_add_eV": {"r²SCAN+rVV10": -0.11}}, {"quantity": "saddle's energy from the gas", "definition": "The energy of saddle 1 less that of the reactants apart. It's negative where the saddle lies below the gas's level.", "eV": {"r²SCAN+rVV10": 0.58, "HSE06-D3(BJ)": 0.82, "rev-vdW-DF2": 0.6, "RPBE": 1.74}, "agreement": "The slab's 3 methods with dispersion agree on the sign, and span 0.24 eV, or 41% of r²SCAN+rVV10's value. RPBE, without dispersion, has the same sign as r²SCAN+rVV10.", "zero_point_term_to_add_eV": {"r²SCAN+rVV10": 0.12}}, {"quantity": "reverse barrier", "definition": "The energy of saddle 1 less that of the path's end. It's the largest such rise on the way back from the path's end.", "eV": {"r²SCAN+rVV10": 0.55, "HSE06-D3(BJ)": 0.71, "rev-vdW-DF2": 0.39, "RPBE": 0.67}, "agreement": "The slab's 3 methods with dispersion span 0.32 eV, or 58% of r²SCAN+rVV10's value.", "zero_point_term_to_add_eV": {"r²SCAN+rVV10": -0.12}}, {"quantity": "adsorption energy", "definition": "The energy of the adsorbed complex less that of the reactants apart. It's negative where the gas binds, before it reacts. Only places near the reacting sites were searched.", "eV": {"r²SCAN+rVV10": -1.3, "HSE06-D3(BJ)": -1.23, "rev-vdW-DF2": -1.18, "RPBE": -0.4}, "agreement": "The slab's 3 methods with dispersion agree on the sign, and span 0.12 eV, or 9% of r²SCAN+rVV10's value. RPBE, without dispersion, has the same sign as r²SCAN+rVV10.", "zero_point_term_to_add_eV": {"r²SCAN+rVV10": 0.23}}, {"quantity": "reaction energy", "definition": "The energy of the products apart less that of the reactants apart. It's negative where the step releases energy. The surface after was relaxed from this path's end, and may not be in its lowest form.", "eV": {"r²SCAN+rVV10": 0.4, "HSE06-D3(BJ)": 0.45, "rev-vdW-DF2": 0.54, "RPBE": 1.11}, "agreement": "The slab's 3 methods with dispersion agree on the sign, and span 0.14 eV, or 35% of r²SCAN+rVV10's value. RPBE, without dispersion, has the same sign as r²SCAN+rVV10.", "zero_point_term_to_add_eV": {"r²SCAN+rVV10": 0.16}}, {"quantity": "reaction energy to the lowest product found", "definition": "The same equation's energy, to the lowest product of a separate search over sites and conformers, which a learned potential proposed and DFT relaxed. No path to that product was calculated. This case's series take this value. Its route or site: by a relay. In it N45 is bonded to H112, Si40 and Si42; Si63 is bonded to O108, O103, O105 and N66; O108 is bonded to H110 and Si63; H112 is bonded to N45.", "eV": {"r²SCAN+rVV10": -1.3, "HSE06-D3(BJ)": -1.15, "rev-vdW-DF2": -1.15, "RPBE": -0.86}, "agreement": "The slab's 3 methods with dispersion agree on the sign, and span 0.15 eV, or 12% of r²SCAN+rVV10's value. RPBE, without dispersion, has the same sign as r²SCAN+rVV10."}, {"quantity": "reaction energy before anything leaves", "definition": "The energy of the path's end less that of the reactants apart.", "eV": {"r²SCAN+rVV10": 0.03, "HSE06-D3(BJ)": 0.11, "rev-vdW-DF2": 0.21, "RPBE": 1.07}, "agreement": "The slab's 3 methods with dispersion agree on the sign, and span 0.18 eV.", "zero_point_term_to_add_eV": {"r²SCAN+rVV10": 0.24}}, {"quantity": "desorption energy of what leaves", "definition": "The energy of the products apart less that of the path's end. It includes the surface's relaxation afterwards, and no barrier to it was searched for. In r²SCAN+rVV10 its surface after the step lies 1.70 eV above the lowest product found, so a better way to the gas may need up to that much less.", "eV": {"r²SCAN+rVV10": 0.37, "HSE06-D3(BJ)": 0.34, "rev-vdW-DF2": 0.33, "RPBE": 0.05}, "agreement": "The slab's 3 methods with dispersion agree on the sign, and span 0.04 eV, or 11% of r²SCAN+rVV10's value. RPBE, without dispersion, has the same sign as r²SCAN+rVV10.", "zero_point_term_to_add_eV": {"r²SCAN+rVV10": -0.08}}], "rate_constants": {"about": "log₁₀ of rates in s⁻¹ over one saddle at one site, by harmonic transition-state theory. Each takes its method's energies, and r²SCAN+rVV10's quantum vibrations of the atoms that the zero-point terms cover, with those under 50 cm⁻¹ raised to that. The spread is that of the methods with dispersion. It isn't the whole error, since tunnelling, other paths, anharmonic motion and the other atoms' entropy are left out. None is given where a barrier is too low for the theory, or from a molecule that the method binds by under 3kT. They haven't been checked against measurements, and aren't rates of growth or etching.", "tables": [{"of": "From the adsorbed complex over saddle 1. The molecule can desorb instead, so this doesn't rank gases by how readily they react.", "rates": [{"celsius": 25, "log10_per_second": {"r²SCAN+rVV10": -18.3, "HSE06-D3(BJ)": -21.2, "rev-vdW-DF2": -16.5, "RPBE": -22.7}, "spread_in_decades": 4.7}, {"celsius": 250, "log10_per_second": {"r²SCAN+rVV10": -5.5, "HSE06-D3(BJ)": -7.2, "rev-vdW-DF2": -4.6, "RPBE": -8.1}, "spread_in_decades": 2.6}, {"celsius": 600, "log10_per_second": {"r²SCAN+rVV10": 1.2, "HSE06-D3(BJ)": 0.2, "rev-vdW-DF2": 1.8, "RPBE": null}, "spread_in_decades": 1.6}]}, {"of": "Backwards from the path's end over saddle 1. The molecule can desorb instead, so this doesn't rank gases by how readily they react.", "rates": [{"celsius": 25, "log10_per_second": {"r²SCAN+rVV10": 4.3, "HSE06-D3(BJ)": 1.6, "rev-vdW-DF2": 7.0, "RPBE": null}, "spread_in_decades": 5.4}, {"celsius": 250, "log10_per_second": {"r²SCAN+rVV10": 7.3, "HSE06-D3(BJ)": 5.7, "rev-vdW-DF2": 8.8, "RPBE": null}, "spread_in_decades": 3.1}, {"celsius": 600, "log10_per_second": {"r²SCAN+rVV10": 8.8, "HSE06-D3(BJ)": 7.9, "rev-vdW-DF2": 9.8, "RPBE": null}, "spread_in_decades": 1.9}]}]}, "notes": ["Where two minima follow each other on the path, the saddle between them wasn't located. They can differ in conformation or in bonding."], "states": {"about": "All of these are r²SCAN+rVV10's, unless a key names another method. An atom's number is its place in the cell, and a bonded neighbour is any atom within about 1.3 times the sum of the covalent radii, which at a saddle can be a mere contact. Energies count from the surface before the step, with any arriving gas far away. An imaginary wavenumber is from DFT's curvature along a direction that the optimiser's model gave, so its size is roughly a lower limit. Stiff vibrations are the harmonic ones above 1300 cm⁻¹, of the atoms around the reacting bonds alone. A slab's gap and edges are those of the whole thin slab at its k-points, surface states and underside included, so they aren't the material's own. Where a molecule has no bound empty level, its LUMO is a state of its box. The dipole is the whole cell's, and is positive where its positive end is on top. Bader's charges are from VASP's smooth valence density, in basins that critic2 found, and in tests lay up to 0.23 e from those of our DFT code (about 6% of Si's, and 10% of H's). ", "in_order": [{"state": "the surface before the step", "is": "a minimum", "lengths_Å": {"Si63–N66": 1.75}, "stiff_vibrations_per_cm": [3770, 3787], "bonded_neighbours_Å": {"Si63": "O105 1.63, O103 1.66, N66 1.75, N45 1.79", "N66": "Si63 1.75, Si71 1.76, Si51 1.76"}, "bader_charges_e": {"Si63": 3.14, "N66": -2.31}, "gap_eV": {"r²SCAN+rVV10": 3.94, "HSE06-D3(BJ)": 4.63}, "band_edges_from_the_vacuum_eV": {"r²SCAN+rVV10": {"highest_filled": -4.94, "lowest_empty": -1.01}, "HSE06-D3(BJ)": {"highest_filled": -5.6, "lowest_empty": -0.97}}, "dipole_e_Å": 0.18}, {"state": "the first arriving gas", "is": "a molecule of H₂O", "lengths_Å": {"O108–H109": 0.96}, "stiff_vibrations_per_cm": [1629, 3778, 3882], "bonded_neighbours_Å": {"O108": "H109 0.96, H110 0.96", "H109": "O108 0.96"}, "bader_charges_e": {"O108": -1.25, "H109": 0.62}, "homo_lumo_gap_eV": {"r²SCAN+rVV10": 7.19, "HSE06-D3(BJ)": 7.95}}, {"state": "the second arriving gas", "is": "a molecule of H₂O", "lengths_Å": {"O111–H112": 0.96}, "stiff_vibrations_per_cm": [1629, 3778, 3882], "bonded_neighbours_Å": {"O111": "H112 0.96, H113 0.96", "H112": "O111 0.96"}, "bader_charges_e": {"O111": -1.25, "H112": 0.62}, "homo_lumo_gap_eV": {"r²SCAN+rVV10": 7.19, "HSE06-D3(BJ)": 7.95}}, {"state": "the adsorbed complex", "is": "a minimum off the path, the lowest that was found with the gas whole, which may lie at another site", "energy_eV": -1.3, "lengths_Å": {"O111–H109": 3.0, "O108–H109": 0.99, "O111–H112": 0.98, "O111–H104": 1.68, "H109–O105": 1.73}, "stiff_vibrations_per_cm": [1638, 1669, 3219, 3354, 3476, 3497, 3678, 3842], "bonded_neighbours_Å": {"H104": "O103 0.99", "O105": "H107 0.97, Si63 1.65", "O108": "H110 0.96, H109 0.99", "H109": "O108 0.99", "O111": "H112 0.98, H113 0.98", "H112": "O111 0.98"}, "bader_charges_e": {"H104": 0.69, "O105": -1.5, "O108": -1.31, "H109": 0.68, "O111": -1.33, "H112": 0.63, "sum over the atoms from the gas": -0.02}, "gap_eV": {"r²SCAN+rVV10": 4.02, "HSE06-D3(BJ)": 4.66}, "dipole_e_Å": 0.26}, {"state": "the path's start", "is": "a minimum", "energy_eV": -1.0, "lengths_Å": {"Si63–O108": 3.42, "O111–H109": 1.96, "N66–H112": 2.08, "O108–H109": 0.97, "O111–H112": 0.98, "Si63–N66": 1.77}}, {"state": "saddle 1", "is": "a saddle", "energy_eV": 0.58, "lengths_Å": {"Si63–O108": 2.05, "O111–H109": 1.31, "N66–H112": 1.15, "O108–H109": 1.1, "O111–H112": 1.48, "Si63–N66": 1.92}, "angles_deg": {"H109–O108–Si63": 110, "N66–Si63–O108": 84, "O108–H109–O111": 159, "H112–O111–H109": 76, "O111–H112–N66": 170, "Si63–N66–H112": 98}, "imaginary_wavenumber_per_cm": 370, "bonded_neighbours_Å": {"Si63": "O105 1.64, O103 1.66, O108 2.05, N45 1.91, N66 1.92", "N66": "H112 1.15, Si51 1.85, Si71 1.86, Si63 1.92", "O108": "H110 0.97, H109 1.10, Si63 2.05", "H109": "O108 1.10", "O111": "H113 0.96", "H112": "N66 1.15"}, "bader_charges_e": {"Si63": 3.13, "N66": -2.12, "O108": -1.38, "H109": 0.66, "O111": -1.3, "H112": 0.53}, "gap_eV": {"r²SCAN+rVV10": 3.9, "HSE06-D3(BJ)": 4.62}, "dipole_e_Å": 0.15}, {"state": "intermediate 1", "is": "a minimum", "energy_eV": 0.25, "lengths_Å": {"Si63–O108": 1.8, "O111–H109": 0.99, "N66–H112": 1.04, "O108–H109": 1.74, "O111–H112": 2.22, "Si63–N66": 2.01}}, {"state": "intermediate 2", "is": "a minimum", "energy_eV": 0.29, "lengths_Å": {"Si63–O108": 1.78, "O111–H109": 1.0, "N66–H112": 1.03, "O108–H109": 1.65, "O111–H112": 2.48, "Si63–N66": 2.06}}, {"state": "saddle 2", "is": "a saddle", "energy_eV": 0.34, "lengths_Å": {"Si63–O108": 1.74, "O111–H109": 0.99, "N66–H112": 1.03, "O108–H109": 1.69, "O111–H112": 2.66, "Si63–N66": 2.4}, "angles_deg": {"H109–O108–Si63": 137, "N66–Si63–O108": 74, "O108–H109–O111": 167, "H112–O111–H109": 52, "O111–H112–N66": 173, "Si63–N66–H112": 81}, "stiff_vibrations_per_cm": [1641, 3269, 3317, 3350, 3476, 3790, 3847], "bonded_neighbours_Å": {"Si63": "O105 1.63, O103 1.67, O108 1.74, N45 1.90", "N66": "H112 1.03, Si51 1.78, Si71 1.79", "O108": "H110 0.98, Si63 1.74", "H109": "O111 0.99", "O111": "H113 0.96, H109 0.99", "H112": "N66 1.03"}, "bader_charges_e": {"Si63": 3.1, "N66": -1.96, "O108": -1.46, "H109": 0.68, "O111": -1.33, "H112": 0.45}, "gap_eV": {"r²SCAN+rVV10": 3.75, "HSE06-D3(BJ)": 4.42}, "dipole_e_Å": 0.37}, {"state": "the path's end", "is": "a minimum", "energy_eV": 0.03, "lengths_Å": {"Si63–O108": 1.68, "O111–H109": 0.98, "N66–H112": 1.02, "O108–H109": 1.81, "O111–H112": 3.03, "Si63–N66": 3.2}, "stiff_vibrations_per_cm": [1318, 1628, 3314, 3404, 3474, 3541, 3784, 3842], "bonded_neighbours_Å": {"Si63": "O105 1.62, O103 1.66, O108 1.68, N45 1.79", "N66": "H112 1.02, Si71 1.70, Si51 1.70", "O108": "H110 0.98, Si63 1.68", "H109": "O111 0.98", "O111": "H113 0.96, H109 0.98", "H112": "N66 1.02"}, "bader_charges_e": {"Si63": 3.15, "N66": -2.05, "O108": -1.47, "H109": 0.65, "O111": -1.29, "H112": 0.49}, "gap_eV": {"r²SCAN+rVV10": 3.77, "HSE06-D3(BJ)": 4.35}, "dipole_e_Å": 0.46}, {"state": "the surface after the step", "is": "a minimum", "lengths_Å": {"Si63–O108": 1.68, "N66–H112": 1.02, "Si63–N66": 3.22}, "stiff_vibrations_per_cm": [3290, 3436, 3607, 3767], "bonded_neighbours_Å": {"Si63": "O105 1.62, O103 1.67, O108 1.68, N45 1.79", "N66": "H112 1.02, Si71 1.70, Si51 1.70", "O108": "H110 0.97, Si63 1.68", "H112": "N66 1.02"}, "bader_charges_e": {"Si63": 3.15, "N66": -2.06, "O108": -1.45, "H112": 0.49}, "gap_eV": {"r²SCAN+rVV10": 3.87, "HSE06-D3(BJ)": 4.5}, "band_edges_from_the_vacuum_eV": {"r²SCAN+rVV10": {"highest_filled": -4.72, "lowest_empty": -0.85}, "HSE06-D3(BJ)": {"highest_filled": -5.38, "lowest_empty": -0.88}}, "dipole_e_Å": 0.34}, {"state": "the leaving gas", "is": "a molecule of H₂O", "lengths_Å": {"O111–H109": 0.96}, "stiff_vibrations_per_cm": [1635, 3782, 3885], "bonded_neighbours_Å": {"H109": "O111 0.96", "O111": "H109 0.96, H113 0.96"}, "bader_charges_e": {"H109": 0.61, "O111": -1.23}, "homo_lumo_gap_eV": {"r²SCAN+rVV10": 7.19, "HSE06-D3(BJ)": 7.96}}]}, "structures": {"about": "Positions in Å of the reacting groups and the atoms that hold them, with the vacuum along +z. The minima and saddles are r²SCAN+rVV10's. The slab is periodic in its plane, so two bonded atoms may be printed a cell apart.", "the path's start": "N45 2.41 5.38 11.43; Si51 3.69 2.46 11.63; Si63 2.29 4.54 12.99; N66 2.37 2.79 12.77; Si71 1.27 1.49 13.24; O103 3.59 5.00 13.88; O105 1.00 4.95 13.93; O108 2.62 4.44 16.40; H109 2.93 3.52 16.37; H110 1.75 4.41 15.97; O111 3.72 2.03 15.37; H112 3.42 2.39 14.51; H113 3.60 1.08 15.25", "saddle 1": "N45 2.45 5.35 11.52; Si51 3.75 2.46 11.59; Si63 2.37 4.66 13.30; N66 2.50 2.78 12.91; Si71 1.27 1.43 13.25; O103 3.86 5.24 13.76; O105 1.01 5.39 13.84; O108 2.32 4.03 15.25; H109 2.96 3.14 15.38; H110 1.42 3.75 15.44; O111 3.82 2.19 15.09; H112 3.15 2.47 13.80; H113 3.65 1.27 15.35", "saddle 2": "N45 2.45 5.40 11.57; Si51 3.75 2.43 11.57; Si63 2.43 4.96 13.43; N66 2.47 2.66 12.78; Si71 1.29 1.38 13.22; O103 3.95 5.58 13.76; O105 1.09 5.74 13.93; O108 2.49 4.05 14.90; H109 3.59 3.07 15.71; H110 1.68 3.51 15.04; O111 4.22 2.36 16.01; H112 3.04 2.60 13.64; H113 4.33 2.48 16.95", "the path's end": "N45 2.51 5.51 11.66; Si51 3.72 2.38 11.54; Si63 2.65 5.53 13.44; N66 2.34 2.47 12.54; Si71 1.28 1.32 13.21; O103 4.07 6.22 13.94; O105 1.27 6.09 14.09; O108 2.78 4.19 14.46; H109 3.68 3.08 15.56; H110 1.91 3.81 14.69; O111 4.08 2.30 15.99; H112 2.73 2.94 13.36; H113 4.21 2.54 16.91"}, "run_times": ["relaxations with the learned potential PET-MAD and D3(BJ), 2 runs (104 to 107 atoms): 175 to 545 s each on 8 vCPUs (AMD EPYC).", "r²SCAN+rVV10 relaxation in VASP, with the learned potential PET-MAD choosing the steps, 2 runs (104 atoms): 338 to 339 s each on 16 vCPUs (AMD EPYC).", "r²SCAN+rVV10 single point in VASP, after a rough start in RPBE, 25 runs (104 to 113 atoms): 155 to 265 s each on 32 vCPUs (AMD EPYC, Intel Xeon).", "search for the lowest product with the learned potential PET-MAD and D3(BJ), 3 runs (107 to 113 atoms): 669 to 845 s each on 16 vCPUs (AMD EPYC).", "r²SCAN+rVV10 relaxation in VASP, with the learned potential PET-MAD choosing the steps, 17 runs (104 to 113 atoms): 149 to 750 s each on 32 vCPUs (AMD EPYC, Intel Xeon).", "r²SCAN+rVV10 relaxation of a molecule in VASP, with the learned potential PET-MAD choosing the steps, 2 runs (3 atoms): 70 to 79 s each on 8 vCPUs (AMD EPYC).", "r²SCAN+rVV10 single point of a molecule in VASP, after a rough start in RPBE, 2 runs (3 atoms): 90 to 91 s each on 8 vCPUs (AMD EPYC).", "search for the step's paths with the learned potential PET-MAD and D3(BJ) (113 atoms): 7,613 s on 16 vCPUs (Intel Xeon).", "starts for a second search with the learned potential PET-MAD and D3(BJ) (113 atoms): 635 s on 8 vCPUs (AMD EPYC).", "searches for saddles and their ends with a learned potential, and not DFT (113 atoms): 365 s on one shared H100.", "r²SCAN+rVV10 search for saddles and their ends in VASP, with the learned potential PET-MAD choosing the steps (113 atoms): 3,371 s on 32 vCPUs (Intel Xeon).", "first guesses at the step's saddles with the learned potential PET-MAD and D3(BJ) (110 atoms): 311 s on 16 vCPUs (AMD EPYC).", "relaxations with a learned potential, and not DFT (110 atoms): 37 s on one shared H100.", "checks of the proposed structures with the learned potential PET-MAD and D3(BJ) (110 atoms): 34 s on 8 vCPUs (AMD EPYC).", "rev-vdW-DF2 single point in VASP, after a rough start in RPBE, 7 runs (107 to 113 atoms): 124 to 200 s each on 16 vCPUs (AMD EPYC, Intel Xeon).", "RPBE single point in VASP, after a rough start in RPBE, 7 runs (107 to 113 atoms): 96 to 624 s each on 16 vCPUs (AMD EPYC, Intel Xeon).", "HSE06-D3(BJ) single point in VASP, after a rough start in RPBE, 7 runs (107 to 113 atoms): 172 to 284 s each on 32 vCPUs (AMD EPYC, Intel Xeon).", "rev-vdW-DF2 single point of a molecule in VASP, after a rough start in RPBE, 2 runs (3 atoms): 38 s each on 8 vCPUs (AMD EPYC, Intel Xeon).", "RPBE single point of a molecule in VASP, after a rough start in RPBE, 2 runs (3 atoms): 17 to 19 s each on 8 vCPUs (AMD EPYC, Intel Xeon).", "HSE06-D3(BJ) single point of a molecule in VASP, after a rough start in RPBE, 2 runs (3 atoms): 25 to 28 s each on 8 vCPUs (AMD EPYC, Intel Xeon).", "r²SCAN+rVV10 force constants by finite differences in VASP, 6 runs (107 to 113 atoms): 3,240 to 6,813 s each on 32 vCPUs (AMD EPYC, Intel Xeon).", "r²SCAN+rVV10 force constants by finite differences in VASP, 2 runs (3 atoms): 424 to 425 s each on 8 vCPUs (AMD EPYC, Intel Xeon).", "search for adsorbed complexes with the learned potential PET-MAD and D3(BJ), 2 runs (113 atoms): 625 to 722 s each on 16 vCPUs (Intel Xeon)."]}